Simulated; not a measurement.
{"formula": "Sr2ScGaS5", "space_group": "Cmc2_1", "property": "point defect", "of": {"defect": "Zr on Sc's site"}, "method": {"name": "HSE06 supercell at one k-point, with the atoms held where r²SCAN left them after a search in PBEsol, and corrected for its size", "program": "VASP 6.6.1, with our DFT code for the band gap and the permittivities, and pydefect 0.10.1 for the correction"}, "notes": ["Charges from +1 to −1 were calculated, in a supercell of 54 atoms whose images lie 10.5 Å apart. There, at one mean-value k-point, away from Γ, VASP relaxed eleven defect structures with PBEsol, and then, with r²SCAN, the best at each charge that the defect held. A relaxation stops, often at its first step in the second functional, once it is predicted to gain under 4 meV more in the first or 8 meV in the second, and that gain is counted. One that runs out of steps may have up to 50 meV left. The size correction (after Kumagai and Oba) uses a static permittivity of 12.9 to 14.4 by axis.", "Only the nearest neighbours are listed, so longer bonds may be left out.", "The remaining notes are on the crystal's structure and ground state.", "The gap in r²SCAN is typically 20 to 30% too narrow, by our tests."], "caution": "Some of these results are doubtful; see the notes after them.", "values": {"host_band_gap_eV": 2.93, "stable_charges": [1, 0], "further_charges_may_be_stable": true, "transition_levels": [{"charges": "+1/0", "above_valence_band_eV": 2.43, "below_conduction_band_eV": 0.5}]}, "structure": {"cell": {"a": 3.861, "b": 17.436, "c": 12.265}, "sites": [["Sr", "4a", 0, 0.1177, 0], ["Sr", "4a", 0, 0.1299, 0.3634], ["Sc", "4a", 0, 0.2101, 0.6566], ["Ga", "4a", 0, 0.4404, 0.2476], ["S", "4a", 0, 0.0502, 0.6421], ["S", "4a", 0, 0.2919, 0.0191], ["S", "4a", 0, 0.3131, 0.3046], ["S", "4a", 0, 0.3509, 0.678], ["S", "4a", 0, 0.4989, 0.9062]], "relaxed_in": "r²SCAN", "starting_structure": "a calculated one from the Alexandria database"}, "ground_state": {"method": "r²SCAN", "program": "our DFT code", "energy_above_hull_meV_per_atom": 13, "magnetic_order": "none"}, "notes_on_the_results": {"notes": ["VASP then ran HSE06 on three of the defect's structures and on the perfect cell, with the atoms held. Those are the states that were stable in r²SCAN or might become so, with any other spin that lay lowest in PBEsol but that neither of the two could hold, and the hybrid hasn't tested any other charge. The valence-band top is the perfect cell's highest level, moved by r²SCAN's step from its k-point to the true top, and the gap of 2.9 eV is HSE06's by our DFT code.", "As the Fermi level rises through the gap, the defect's charge goes from +1 to 0. (+1/0) lies 2.43 eV above the valence-band top and 0.50 eV below the conduction-band bottom. No negative state was found to be stable in the gap (but no starting structure put a second electron into the first one's distortion).", "Counting from the valence-band top, the study from r²SCAN's energies, in the same gap, has (+1/0) at 2.27 eV. That study's energy at a charge of 0 isn't plain r²SCAN's, whose self-interaction tends to spread a carrier. The trapped electron's energy is taken from its orbital, as calculated in the same structure without that carrier.", "At a charge of +1, it has 6 S at 2.45 to 2.81 Å, where Sc had 6 S at 2.47 to 2.79 Å. At a charge of 0, with one unpaired electron and 67% of the atoms' spin on one Zr, it has 6 S at 2.47 to 2.79 Å, where Sc had 6 S at 2.47 to 2.79 Å.", "With self-interaction taken out, the study in r²SCAN traps an electron 0.66 eV from the conduction-band bottom, at a charge of 0. Methods can differ by half an eV or more on such a carrier, even on one structure.", "Where Zr has a partly filled d or f shell, its levels are less sure, since its structures and spins come from semilocal functionals, and a hybrid too can misplace such a shell. At a charge of −1 the extra electrons spread widely from each of the search's usual starting structures that settled in PBEsol, whose conduction band lies too low. So four distorted starting structures were relaxed again at a k-point where that band lies 0.53 eV higher. The lowest structure that kept those electrons localised wasn't the best at that charge back at the usual k-point. A DX centre isn't ruled out.", "HSE06 often makes so wide a gap too narrow, by a few tenths of an eV or, in the widest, by over 2 eV, so levels may lie further from one edge or both than is given, and one just inside the true gap may be missed."], "on_the_method": {"known_error": "Twenty donors' levels were 0.13 eV from measured ones on average, but the eight deeper than 0.1 eV were 0.3 off and the worst 1.2."}}, "run_times": {"this_property": ["Our DFT code, r²SCAN single point (18 atoms, 24 k-points): 8 s on 4 vCPUs (AMD EPYC).", "Our DFT code, HSE06 single point (18 atoms, 24 k-points): 2.7 min on 16 vCPUs (Intel Xeon).", "Our DFT code, r²SCAN single point with band energies (18 atoms, 81 k-points, bands at 4 k-points): 87 s on 4 vCPUs (Intel Xeon).", "Our DFT code, r²SCAN DFPT Γ-point phonons, permittivity and Born charges with their ground state (18 atoms, 40 k-points, further k-points of its own for the field's response): 88 s on 16 vCPUs (AMD EPYC).", "pydefect, finite-size charge corrections, 19 runs: 2 to 4 s each on 4 vCPUs (AMD EPYC), summing to 48 s.", "Its runs, timed or not, include those on the perfect crystal, and the semilocal search for the defect's structures."]}}